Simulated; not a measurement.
{"property": "how strain changes a hop's barrier", "host": "zircon-type ZrSiO4", "formula": "ZrSiO4", "defect": "an interstitial Li", "symbol": "Li_i", "method": "Plane-wave PAW DFT, in a supercell of 180 sites with one k-point away from Γ, Gaussian smearing of 0.01 eV and no symmetry, at 0 K and without vibrations, dispersion or spin–orbit coupling. The starts are the lowest form and the highest saddle of the lowest path for long-range travel that a search with elastic bands had found in r²SCAN, without strain and with an older build. r²SCAN relaxed the atoms to 0.005 eV/Å without strain, and to 0.01 at each strain of the series. The saddle, to twice those forces, came from a minimum-mode search that tested its curvature and order once but not its ends, and was mostly followed by relaxations across that mode and our own Newton steps along it. HSE06 and PBEsol each moved the atoms again, without strain. Each method has its own lattice and elastic constants, and its cutoff's middle is 570 eV in r²SCAN, 510 eV in HSE06 and 510 eV in PBEsol. Each relaxed cell was searched for lower electronic states. A strained one starts from the unstrained structure and magnetic order, so another form may come lower under strain. Dipoles come from the stress less the perfect supercell's, averaged over the defect's own symmetry. Charged formation energies have Kumagai and Oba's correction, with r²SCAN's static permittivity and its slope in the strain. Their dipoles take the band edge's own slope, in place of the program's estimated offset. A barrier is a plain difference of energies.", "known_error": "This kind missed its check against measurements. The main methods missed five measured migration volumes, all small, by 93% of their mean size on average. Only one was in a host with a gap, germanium, where r²SCAN has the right sign but over twice the size. No saddle's anisotropy was checked. A migration volume can depend on the supercell's size, mostly in oxides and Ge. In r²SCAN a larger supercell changed 13 of 77 migration volumes by over 10% and 0.5 Å³, with a median of 19% among those. Ten of them were among the 32 in oxides, and two among the five in Ge.", "definitions": "Strain and stress are positive in tension. The conventional cell's a lies along x and its b in the plane of x and y, and tensors are listed as xx, yy, zz, yz, xz and xy. The elastic dipole is minus the formation energy's slope in the strain, with the atoms' chemical potentials fixed. The relaxation volume is that energy's slope in the pressure, where 1 Å³ is 6.24 meV/GPa. It's the crystal's change of volume at a fixed number of sites. An atom's listed neighbours are only its nearest, and may leave out bonds that are over about a tenth longer. A charged defect's values depend on where its electrons go, and have the Fermi level tied to the valence band's top unless they name the conduction band. Where a strain splits either edge, dipoles and slopes take its mean. The barrier is the saddle's energy over the lowest form's, which needn't lie beside it, and leaves out the defect's formation. The migration dipole is the saddle's less the mean over the lowest form's orientations, and a positive migration volume means that pressure raises the barrier. Under biaxial strain the crystal is a film on the named plane with a free face, and under uniaxial stress a bar along the named direction with free sides, both by linear elasticity. Slopes are for the printed orientation under each equivalent plane or direction. The series takes at each sign the one that lowers the energy most, as if the defect could turn, and does so for the form and the saddle separately, so it gives the easiest copy of this hop, which needn't be enough for long-range travel. The barrier's slopes hold only while a strain splits the lowest form's orientations by less than kT.", "notes": ["This charge needn't be the stable one at a given Fermi level.", "Without strain, one such path runs only along one line, or any equivalent one, and the search found none as low that spreads further."], "host_crystal": {"space_group": "I4_1/amd", "a_b_c_Å": {"r²SCAN": [6.623, 6.623, 5.988], "HSE06": [6.616, 6.616, 5.966], "PBEsol": [6.616, 6.616, 5.976]}, "volume_per_atom_Å3": {"r²SCAN": 10.94, "HSE06": 10.88, "PBEsol": 10.9}, "bulk_modulus_GPa": {"r²SCAN": 223, "HSE06": 223, "PBEsol": 217}, "elastic_constants_in_r²SCAN_GPa": {"C11": 417, "C12": 66, "C13": 154, "C33": 480, "C44": 110, "C66": 49}, "band_gap_eV": {"r²SCAN": 5.24, "HSE06": 6.49, "PBEsol": 4.7}, "gap_under_pressure_meV_per_GPa": {"r²SCAN": 27.6, "HSE06": 27.5, "PBEsol": 25.8}}, "lowest_form": {"charge": 1, "net_spin_μB": 0, "structure_in_r²SCAN": {"point_group_within_0.1_Å": "2", "in_words": "One Li lies between the sites, with 4 O at 1.82 to 1.87 Å and 1 Si at 2.31 Å.", "nearest_atoms_Å": ["Li 0.00 0.00 0.00", "O 1.74 -0.32 -0.44", "O -0.32 1.74 0.43", "O -1.53 -0.35 -1.01", "O -0.34 -1.53 1.01", "Si -1.64 -1.64 0.00"]}, "Bader_charges_and_volumes_in_r²SCAN": "Li +0.87 e and 2.5 Å³; the perfect host's O -1.52 e and 13.3 Å³; the perfect host's Si +3.32 e and 2.8 Å³; the perfect host's Zr +2.77 e and 9.6 Å³", "elastic_dipole_eV": {"r²SCAN": [6.7, 6.7, 1.7, 0.3, -0.3, 0.7], "HSE06": [6.4, 6.4, 1.9, 0.3, -0.3, 0.7], "PBEsol": [6.2, 6.2, 2.1, 0.4, -0.4, 0.7]}, "relaxation_volume_Å3": {"r²SCAN": 4.0, "HSE06": 4.0, "PBEsol": 3.9}, "relaxation_volume_with_the_Fermi_level_at_the_conduction_band_Å3": {"r²SCAN": 8.5, "HSE06": 8.4, "PBEsol": 8.0}}, "saddle": {"charge": 1, "net_spin_μB": 0, "structure_in_r²SCAN": {"point_group_within_0.1_Å": "2", "in_words": "One Li lies between the sites, with 2 O at 1.81 Å, 2 O at 2.02 Å and 2 Si at 2.49 Å.", "nearest_atoms_Å": ["Li 0.00 0.00 0.00", "O -1.74 -0.37 0.32", "O 1.74 -0.37 -0.32", "O -0.42 1.61 -1.14", "O 0.42 1.61 1.14", "Si -1.73 -1.62 -0.75", "Si 1.73 -1.62 0.75"]}, "Bader_charges_and_volumes_in_r²SCAN": "Li +0.88 e and 2.5 Å³", "elastic_dipole_eV": {"r²SCAN": [7.9, 4.5, 0.7, 0.0, -0.4, 0.0], "HSE06": [7.7, 4.3, 1.0, 0.0, -0.4, 0.0], "PBEsol": [7.3, 4.0, 1.1, 0.0, -0.1, 0.0]}, "relaxation_volume_Å3": {"r²SCAN": 3.6, "HSE06": 3.6, "PBEsol": 3.5}, "relaxation_volume_with_the_Fermi_level_at_the_conduction_band_Å3": {"r²SCAN": 8.0, "HSE06": 8.0, "PBEsol": 7.6}}, "hop": {"largest_moves_between_its_ends": "Li by (-0.2, 0.0, -1.5) Å", "barrier_eV": {"r²SCAN": 0.07, "HSE06": 0.08, "PBEsol": 0.06}, "migration_dipole_eV": {"r²SCAN": [1.2, -2.2, -1.0, 0.0, -0.4, 0.0], "HSE06": [1.3, -2.1, -1.0, 0.0, -0.4, 0.0], "PBEsol": [1.1, -2.2, -0.9, 0.0, -0.1, 0.0]}, "migration_volume_Å3": {"r²SCAN": -0.4, "HSE06": -0.4, "PBEsol": -0.4}, "slopes_of_the_barrier": {"meV_per_%_of_biaxial_strain": {"(0 0 1)": {"r²SCAN": 3, "HSE06": 2, "PBEsol": 4}}, "meV_per_%_of_strain_under_uniaxial_stress": {"[1 0 0]": {"r²SCAN": -17, "HSE06": -16, "PBEsol": -15}, "[0 1 0]": {"r²SCAN": 20, "HSE06": 19, "PBEsol": 19}}}, "classical_rates_with_an_assumed_prefactor_of_1e13_per_s": {"at_400_°C": "A method's barrier is under 3 kT, so such a rate doesn't apply."}}, "agreement_of_the_methods": "Each of the defect's volumes and slopes has 3 methods. Of the 6 that aren't close to zero, they agree on every sign, and their range is a median 5% of the largest size. With r²SCAN in a supercell of 360 sites with its own shape and k-point, the migration volume is -0.4 Å³ against -0.4, which differs by 0% of the host's volume per atom. Its dipole's components change by up to 0.0 eV and its principal values by 0.0, of at most 2.2. The barrier there is 0.07 eV again.", "series_in_r²SCAN": {"hydrostatic_pressure": {"volume_change_%": [-1.5, 0.0, 1.5], "pressure_GPa": [3.48, 0.0, -3.21], "lowest_form": {"mean_distance_from_Li_to_its_4_nearest_O_Å": [1.836, 1.845, 1.854]}, "saddle": {"mean_distance_from_Li_to_its_4_nearest_O_Å": [1.91, 1.915, 1.92]}, "barrier_eV": [0.059, 0.069, 0.077]}, "biaxial_strain_on_(0 0 1)": {"strain_%": [-2.0, -1.0, 0.0, 1.0, 2.0], "stress_GPa": [-8.51, -4.05, 0.0, 3.64, 6.89], "volume_change_per_unit_strain": 1.36, "lowest_form": {"mean_distance_from_Li_to_its_4_nearest_O_Å": [1.822, 1.833, 1.845, 1.857, 1.869]}, "saddle": {"mean_distance_from_Li_to_its_4_nearest_O_Å": [1.903, 1.908, 1.915, 1.921, 1.928]}, "barrier_eV": [0.055, 0.064, 0.069, 0.071, 0.071]}, "uniaxial_stress_along_[1 0 0]_unless_another_is_named": {"strain_%": [-1.0, 0.0, 1.0], "stress_GPa": [-3.81, 0.0, 3.53], "volume_change_per_unit_strain": 0.65, "lowest_form": {"mean_distance_from_Li_to_its_4_nearest_O_Å": [1.841, 1.845, 1.852]}, "saddle": {"direction": ["[0 1 0]", null, "[1 0 0]"], "mean_distance_from_Li_to_its_4_nearest_O_Å": [1.914, 1.915, 1.918]}, "barrier_eV": [0.049, 0.069, 0.054]}}, "run_times": ["r²SCAN relaxation and search for lower states of the perfect supercell, in the DFT code (180 atoms): 416 s on 8 vCPUs (AMD EPYC).", "r²SCAN relaxation and search for lower states, in the DFT code (181 atoms): 810 s on 8 vCPUs (Intel Xeon).", "r²SCAN relaxations and searches for lower states under strain of the perfect supercell, in the DFT code, 4 runs (180 atoms): 612 to 976 s each on 8 vCPUs (AMD EPYC).", "r²SCAN relaxations and searches for lower states under strain, in the DFT code (181 atoms): 5,279 s on 8 vCPUs (Intel Xeon).", "r²SCAN saddle search and search for lower states, in the DFT code (181 atoms): 2,435 s on 8 vCPUs (Intel Xeon).", "r²SCAN saddle searches and searches for lower states under strain, in the DFT code (181 atoms): 4,626 s on 8 vCPUs (Intel Xeon).", "HSE06 relaxation and search for lower states of the perfect supercell, in the DFT code (180 atoms): 40 s on one H100.", "HSE06 relaxation and search for lower states, in the DFT code (181 atoms): 36 s on one H100.", "HSE06 saddle search and search for lower states, in the DFT code (181 atoms): 44 s on one H100.", "PBEsol relaxation and search for lower states of the perfect supercell, in the DFT code (180 atoms): 130 s on 8 vCPUs (AMD EPYC).", "PBEsol relaxation and search for lower states, in the DFT code (181 atoms): 96 s on 8 vCPUs (AMD EPYC).", "PBEsol saddle search and search for lower states, in the DFT code (181 atoms): 154 s on 8 vCPUs (AMD EPYC).", "r²SCAN relaxation and search for lower states of the perfect supercell, in the DFT code (360 atoms): 366 s on 32 vCPUs (AMD EPYC).", "r²SCAN relaxation and search for lower states, in the DFT code (361 atoms): 326 s on 32 vCPUs (AMD EPYC).", "r²SCAN saddle search and search for lower states, in the DFT code (361 atoms): 556 s on 32 vCPUs (Intel Xeon)."]}